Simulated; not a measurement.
{"formula": "InTe", "space_group": "Fm-3m", "property": "the optical frequencies, with the atoms that move in each", "method": {"name": "lattice dynamics at Γ, starting from the crystal as relaxed in RPBE", "program": "our DFT code", "run_in": "RPBE", "as_run": ["Our DFT code calculated the vibrations at Γ by perturbation theory in RPBE, for the relaxed crystal."], "in_general": "The harmonic frequencies at the zone centre of the primitive cell are calculated in the ground state's own method and magnetic order, for a metal or an insulator. They leave out the longitudinal shift, anharmonicity and the rest of the zone, so they can't show that a crystal is stable. Against 15 or more crystals' measurements, r²SCAN's and HSE06's highest frequency was typically 2 or 3% off, more if soft. Our DFT code gives the force constants, or VASP the forces on displaced atoms, from which our own scripts take them. The scripts impose the crystal's symmetry and the acoustic sum rule, and find the modes."}, "notes": ["Our DFT code calculated the vibrations at Γ by perturbation theory in RPBE, for the relaxed crystal."], "structure": {"cell": {"a": 6.374}, "sites": [["In", "4a", 0, 0, 0], ["Te", "4b", 0.5, 0.5, 0.5]], "relaxed_in": "RPBE", "starting_structure": "a measured one from the Crystallography Open Database"}, "values": {"lowest_optical_vibration_at_Γ_in_cm⁻¹": 68, "highest_vibration_at_Γ_without_the_longitudinal_shift_in_cm⁻¹": 68}, "notes_on_the_results": {"notes": ["Optical vibrations at Γ in cm⁻¹: 68 (×3). Its kinetic energy is 53% In and 47% Te.", "Each element's frequency in cm⁻¹, if one of its atoms moved in every primitive cell, all in step, with the other atoms held, as a root mean square over sites and directions: In 49 and Te 47. The root mean square of all the frequencies at Γ, with the three acoustic ones as zero, is 48 cm⁻¹."]}, "run_times": {"this_calculation": ["Our DFT code, RPBE DFPT Γ-point phonons with their ground state (2 atoms, 15×15×15 k-mesh): 29 s on 4 vCPUs (AMD EPYC)."]}}